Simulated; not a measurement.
{"formula": "FePt6Au", "space_group": "P4/mmm", "property": "magnetocrystalline anisotropy and orbital moments", "method": {"name": "r²SCAN with spin–orbit coupling, in the projected form, by second variation, summed by tetrahedra", "program": "dft", "known_error": "On 20 ferromagnetic metals in our tests, given their measured structures and orders, it had the measured easy direction for 16 and the anisotropy constant within a factor of two for 10, but another order can reverse its sign. r²SCAN has no unique form for spins that can tilt. On 60 random magnets with small cells, in the DFT code but with smearing, older PAW data and coarser k-meshes, the spin–orbit part in its multicollinear form, which we trust less, differed from the projected form's by a median of 21%, and had the other sign for 6. In the projected form, second variation came within 10% of self-consistent runs for 56 of the 58 of those that had both."}, "notes": ["The anisotropy field is 2K/M, the magnetic hardness is √(K/μ₀M²), and the bound on the energy product is for a coercivity as large as that field.", "With so heavy an element, second variation can be a third off a self-consistent result.", "The anisotropy is for 0 K, and includes the dipolar energy. We haven't tested the orbital moments against measurements.", "An element's sites are numbered as they come in the structure.", "The remaining notes are on the crystal's structure and ground state.", "r²SCAN puts the magnetic metals Cr, Fe and Co too low in energy beside many of their compounds, so one that has been made can seem unstable, most of all where that element is among its competing phases.", "r²SCAN can give a metal moments that are too large, or that the real one lacks, and can choose the wrong order."], "values": {"anisotropy_constant_MJ_per_m3": 1.41, "anisotropy_energy_meV_per_magnetic_atom": 1.1, "easy_axis": "c", "direction_is_clear_of_the_k_point_error": true, "anisotropy_field_T": 7.1, "magnetic_hardness_parameter": 2.66, "bound_on_the_energy_product_kJ_per_m3": 50, "spin_magnetisation_T": 0.5, "orbital_moments_μB": {"spins along c": {"Fe": 0.079, "Pt1": 0.057, "Pt2": 0.074, "Pt3": 0.057, "Au": 0.0}, "spins along a": {"Fe": 0.068, "Pt1": 0.051, "Pt2": 0.055, "Pt3": 0.061, "Au": -0.005}}}, "structure": {"cell": {"a": 3.932, "c": 7.881}, "sites": [["Fe", "1a", 0, 0, 0], ["Pt", "1c", 0.5, 0.5, 0], ["Pt", "1d", 0.5, 0.5, 0.5], ["Pt", "4i", 0, 0.5, 0.2375], ["Au", "1b", 0, 0, 0.5]], "relaxed_in": "r²SCAN", "starting_structure": "a calculated one from the Alexandria database"}, "ground_state": {"method": "r²SCAN", "program": "dft", "energy_above_hull_meV_per_atom": 32, "magnetic_order": "ferromagnetic"}, "notes_on_the_results": {"notes": ["Spin–orbit coupling is added to the collinear state by second variation. In r²SCAN the spin moments within atomic spheres are Fe 3.56, Pt1 0.36, Pt2 0.23, Pt3 0.31 μB. The magnetic atoms are taken to be those of Fe.", "The easy axis is c. Spins at right angles to it, along a, cost 1.07 meV per magnetic atom more, so K = 1.41 MJ/m³, to within about 0.10 from the k-points and how they are summed.", "In meV per magnetic atom, the energy along a less that along c is made of +1.06 from spin–orbit coupling in second variation with smearing, +0.05 from removing the smearing and −0.04 from the dipolar fields between the atoms (without a sample's shape). Half the change in each element's spin–orbit energy is Fe +0.11, Pt +0.90, Au +0.02. That splits what two elements cause together equally between them, and would add up to the first part if second order were exact.", "Orbital moments are means over a site's atoms, projected on orthogonalised (Löwdin) atomic orbitals, in second variation, and positive where parallel to the atom's spin.", "The dipolar part is summed over the spin density of the run without spin–orbit coupling. It leaves out each atom's field on itself, taking an atom to be all the points that lie nearest to it.", "In its projected form, r²SCAN sees the spin density only along the direction that is being tested, so a tilt of the spins away from that direction has no exchange field.", "The finest k-mesh has 11,664 points. The directions' energies are summed on it by tetrahedra, which have no smearing but converge more slowly with the k-mesh. The density, the spin and orbital moments and the elements' shares have a Gaussian smearing of 0.1 eV. The PAW data and the cutoff, of 627 eV, are the defaults of the DFT code."]}, "run_times": {"this_property": ["r²SCAN single point (8 atoms, 432 k-points, spin-polarised): 63 s on 4 vCPUs (Intel Xeon).", "NumPy and SciPy, dipolar sum over the spin density: 8 s on 4 vCPUs (Intel Xeon).", "r²SCAN single point with force-theorem magnetic anisotropy, continued from the converged state, 2 runs (8 atoms, 432 k-points, spin-polarised): 8.4 min (3,456-point k-mesh for the non-self-consistent bands) and 19 min (11,664-point k-mesh for the non-self-consistent bands) on 4 vCPUs (Intel Xeon).", "Together these used 1.9 vCPU-hours."]}}